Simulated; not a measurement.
{"step": "AlH(CH3)2* → AlH(CH3)* + CH3*", "covered_by": "CH3CH(CH3)O*, 5 in the cell, or 3.6 a nm²", "face": "Al₃Ti(110)", "about": "Part of a network of reactions for the thermal atomic layer deposition of Al3Ti on itself. The slab was cut from the crystal at rev-vdW-DF2's lattice (a = 3.833, c = 8.610 Å), and is 8.1 Å thick, with its lowest 57% of atoms held and Al outermost. In rev-vdW-DF2 it had the lowest surface energy of 23 endings of 9 low-index faces that aren't polar, each in its smallest cell, at chemical potentials midway between those of the film's equilibria with its two neighbouring solids. In rev-vdW-DF2's tests of this slab with Cl, CO and an adatom, a finer k-mesh than the energies' moved an energy of adsorption by up to 0.03 eV (1.9%), a wider cell (where the site was the same) by 0.007 eV (0.5%), and more held layers by 0.07 eV (4.5%), where the percentages are of those energies' mean size.", "method": "Plane-wave PAW DFT in our DFT code. rev-vdW-DF2 made the structures and vibrations, from starts that learned potentials proposed, and r²SCAN+rVV10, optB88-vdW and RPBE are single points on those structures. optB88-vdW is close kin to rev-vdW-DF2, so their agreement shows little. RPBE has no dispersion, so it binds large fragments too weakly, to the slab and to each other. A star marks what is adsorbed. Energies are electronic, with no zero-point energy unless they say so. PET-MAD ran with D3 dispersion. The slab is Al66Ti18, with its lowest 48 atoms held, in a cell of 1.40 nm² by 27.5 Å, with a dipole correction. Its k-mesh is 2×2 shifted for structures and 3×3 shifted for energies, which are extrapolated from a Gaussian smearing of 0.2 eV. Each energy had a search for lower electronic states. rev-vdW-DF2's also tested for a magnet, and the other methods have spin only where it found one. In a bond or a structure the slab's atoms are marked (s) and the layer's (l), and z is from the slab's highest atom under the layer alone. Atoms count as bonded within 1.22 times the sum of their covalent radii plus 0.1 Å, and hollows of different stacking aren't told apart. Wavenumbers are with the slab held still, so by the reduced mass the stretch of a bond to one of its atoms is too low, by up to about half where that atom is much the lighter. The layer is held still too, so the stretch of a heavy atom's bond to one of its light atoms can be several times too low. The layer's copies are spectators, and whatever the equation names is added to them. Every structure has that same count, which stay whole on the slab but are arranged anew, and its energy is taken against the layer alone, as its own search arranged it, which needn't be the lowest way. What is added can squeeze the spectators into the rest of a small cell, which can cost more than on a wide face at this coverage. Only a metal atom that is added, bare or in a complex, may bond to spectators, and not if one of its ligands is their like. Any other bond to one counts as another species, and so as another step. Whether such a layer would form, or last at a process's temperature, isn't tested here. Each reactant and product is at its lowest found, in a cell of its own with the whole layer. But AlH(CH3)2* was sought by landing the free molecule, so a lower form may lie behind a barrier. A path may pass through such a form, and the values still count from the given one.", "the_layer_alone_in_rev-vdW-DF2": {"copies_by_their_bonds": {"O to 2 Al": 5}}, "search": "The learned potential PET-MAD began 18 scans and 40 guesses with the bonds half made, tried tops in 64 further arrangements of the spectators, and refined the lowest. DFT tried 2 of its lowest paths, and a lower one may exist. Moves between sites, of the spectators too, are taken to be faster than the step.", "known_errors": ["Against 15 barriers of small molecules on Ru, Rh, Ir and NiAl, derived from measurements (three are those of functionals that match molecular beams, one of them RPBE), the mean absolute error was 0.41 eV (46% of the mean size) in rev-vdW-DF2, 0.50 (55%) in r²SCAN+rVV10, 0.35 (39%) in optB88-vdW and 0.16 (18%) in RPBE. On average rev-vdW-DF2 put the 7 from the gas 0.56 eV (77%) too low, the 5 splittings on the surface 0.29 eV (31%) too low and the 3 recombinations 0.28 eV (22%) too high. In rev-vdW-DF2, 29 differences between them of over 0.2 eV (0.87 on average) were 58% off, and 86% had the right sign. So rev-vdW-DF2 missed our pass mark (0.2 eV and 25%, with differences under 50% off and 85% right in sign). RPBE met it. Trends between faces are barely tested. No measured case had a halogen, a precursor or a large ligand, or was on Mo or a silicide.", "In all 26 whole reactions that were checked against tabulated enthalpies (of metal halides, carbonyls and RuO₄), all four methods put the way from the gaseous precursor to the film too far uphill, by a mean 1.6 to 1.9 eV a molecule (47% to 57% of the mean size). Their spread doesn't show this error, and how it's shared among the steps is unknown.", "That check is of clean faces. Among spectators only two values were checked, water's binding among O on Ru and CO's barrier to burning among O on Rh (with 0.44 of a layer, against the measured 0.5), and the mean absolute error was 0.18 eV (20% of the mean size) in rev-vdW-DF2, 0.33 (37%) in r²SCAN+rVV10, 0.18 (21%) in optB88-vdW and 0.27 (30%) in RPBE. These are too few for a pass.", "A lower arrangement may exist. A fragment that is no step's reactant has seldom had such a start.", "Of 161 random states and tops on covered faces, a search twice as long from another seed found one lower by over 0.1 eV for 29 (18%), by 1.12 eV at most, and only a higher one for 25. It found one for 1 of the 2 that had none.", "In 14 random cases with no spin in the narrower cells, VASP's r²SCAN+rVV10 gave the saddles' heights over their two ends within 0.008 eV of this program's on average (1.0% of their mean size), and 0.04 eV at worst."], "outcome": "On the lowest proposed path DFT couldn't converge this step's saddle, so the barrier is only an estimate, which may be too high or too low. The top is no stationary point: DFT relaxed it with its reacting coordinates held where PET-MAD's path was highest, and with springs on any other bond within the adsorbate that was about to part. ", "top_above_the_free_molecule_eV": {"clean": {"rev-vdW-DF2": -1.48, "r²SCAN+rVV10": -1.71, "optB88-vdW": -1.43, "RPBE": -0.81}}, "top_above_the_products_eV": {"clean": {"rev-vdW-DF2": -0.04, "r²SCAN+rVV10": -0.12, "optB88-vdW": -0.02, "RPBE": 0.09}}, "entrance": "PET-MAD pressed the molecule through the layer onto the slab and lifted it off in several ways, and DFT relaxed only the highest point of the lowest one or two, with the height of its centre held and springs that keep its bonds from stretching far, which can raise it. A point whose layer then moved by over 0.8 Å is passed over, so the easiest way in may be lower. It lay 5.5 Å from the slab, and at -0.06 eV against the free molecule in rev-vdW-DF2. So no clear barrier over the gas was seen, but the potential may hide one further in. The layer moved by up to 0.5 Å in that relaxation, so a point further in may lie higher.", "in_rev-vdW-DF2": {"apart": {"AlH(CH3)*": "Al to 2 Al and 1 Ti; H to 1 Al; Al to a spectator's O", "CH3*": "C to 1 Al"}, "at_the_top": {"bonds_to_the_slab_Å": {"Al1–Ti(s)": [2.7], "Al1–Al(s)": [2.79, 2.81, 3.13], "C6–Al(s)": [2.08], "H10–Ti(s)": [1.84], "H10–Al(s)": [2.02]}, "own_bonds_Å": {"Al1–C2": 1.99, "Al1–H10": 1.89}, "bader_charge_e": -0.73, "bader_charges_e": {"Al1": 1.66, "C2": -0.66, "C6": -0.74}, "work_function_eV": {"the_layer_alone": 2.86, "with_it": 2.94}, "to_the_nearest_spectators_Å": ["Al1–O(l) 1.89", "H7–H(l) 1.99", "H7–H(l) 2.02"]}}, "notes": ["In rev-vdW-DF2 the minimum just before the top lies 0.38 eV below the lowest state that the reactant's own search found, so no energy or rate is taken from that state.", "The clean face's top is no saddle.", "Where a top lies below the reactants or the products, the barrier is only the rise to the higher of those."], "run_times": ["a search for a fragment's layers with the learned potential PET-MAD (216 atoms): 9,091 s on 16 vCPUs (AMD EPYC).", "anneals by molecular dynamics, and relaxations with a learned potential, and not DFT (139 atoms): 122 s on one shared H100.", "relaxations with a learned potential, and not DFT (139 atoms): 2 s on one shared H100.", "rev-vdW-DF2 relaxation of a slab in our DFT code, 5 runs (139 atoms): 170 to 562 s each on 16 vCPUs (AMD EPYC, Intel Xeon).", "rev-vdW-DF2 single point on a slab in our DFT code, with a search for lower electronic states, 3 runs (139 to 149 atoms): 31 to 487 s each on 16 vCPUs (AMD EPYC, Intel Xeon).", "a search for a fragment's poses with the learned potential PET-MAD (94 atoms): 1,845 s on 16 vCPUs (Intel Xeon).", "a search for a step's saddles with the learned potential PET-MAD, 2 runs (94 to 149 atoms): 963 to 4,743 s each on 16 vCPUs (AMD EPYC, Intel Xeon).", "a search for a fragment's poses among spectators with the learned potential PET-MAD (149 atoms): 1,564 s on 16 vCPUs (AMD EPYC).", "rev-vdW-DF2 search for a saddle and its ends in our DFT code, with the learned potential PET-MAD choosing the steps (149 atoms): 5,031 s on 16 vCPUs (Intel Xeon).", "r²SCAN+rVV10 single point on a slab in our DFT code, with a search for lower electronic states, 2 runs (139 to 149 atoms): 195 to 279 s each on 16 vCPUs (AMD EPYC, Intel Xeon).", "optB88-vdW single point on a slab in our DFT code, with a search for lower electronic states, 2 runs (139 to 149 atoms): 83 to 120 s each on 16 vCPUs (AMD EPYC, Intel Xeon).", "RPBE single point on a slab in our DFT code, with a search for lower electronic states, 2 runs (139 to 149 atoms): 39 to 77 s each on 16 vCPUs (AMD EPYC, Intel Xeon).", "rev-vdW-DF2 force constants of an adsorbate by finite differences in our DFT code, 2 runs (149 atoms): 671 to 934 s each on 16 vCPUs (Intel Xeon)."]}